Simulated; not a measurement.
{"formula": "RbKPtS2", "space_group": "Imm2", "property": "spin–orbit splittings at the band edges", "method": {"name": "r²SCAN with spin–orbit coupling", "program": "dft", "known_error": "In our tests on 11 semiconductors with no atom heavier than tellurium, r²SCAN's split-off energies were typically 5% under the measured ones (in Carrier and Wei, arXiv:cond-mat/0403409), while its gaps are usually too narrow, and its spin splittings have had only one test against measurement (Sakano et al., arXiv:1205.3005)."}, "notes": ["The bands, and so the gap, were made self-consistent with spin–orbit coupling, with no atom moved.", "Coordinates of k are in the reciprocal axes of the conventional cell.", "The remaining notes are on the crystal's structure and ground state.", "The gap in r²SCAN+rVV10 is typically 20 to 30% too narrow, by our tests."], "values": {"r²SCAN_gap_without_the_coupling_eV": 1.51, "r²SCAN_gap_with_the_coupling_eV": 1.51, "valence_top_at": "Γ", "conduction_bottom_at": "near k = (0.26, 0.5, 0)", "valence_spin_splitting_meV": 0, "valence_spin_splitting_coefficient_α_eV_Å": "under 0.05", "conduction_spin_splitting_meV": 5}, "structure": {"cell": {"a": 3.622, "b": 7.164, "c": 9.553}, "sites": [["Rb", "2a", 0, 0, 0], ["K", "2a", 0, 0, 0.3851], ["Pt", "2b", 0, 0.5, 0.1898], ["S", "4d", 0, 0.2137, 0.6904]], "relaxed_in": "r²SCAN+rVV10", "starting_structure": "a calculated one from the Open Quantum Materials Database"}, "ground_state": {"method": "r²SCAN+rVV10", "program": "dft", "energy_above_hull_meV_per_atom": 6, "magnetic_order": "none"}, "notes_on_the_results": {"notes": ["Without the coupling, neither edge is a threefold level that lies clear of the other bands, so no split-off energy is given.", "Spins at the valence edge: the band's two branches lie within 1 meV of each other. Near Γ they have no splitting that is linear in k, or one with a coefficient under 0.05 eV Å. The fit gives about 0.044, which is too small to be resolved here.", "Spins at the conduction edge: the band's two branches lie 5.4 meV apart. The edge is a valley away from the k-points at which time reversal makes them meet, so it has no linear coefficient."]}, "run_times": {"this_property": ["r²SCAN single point, 2 runs (5 atoms): 5 s (80 k-points) and 16 s (288 k-points) on 4 vCPUs (Intel Xeon).", "r²SCAN single point with band energies, 2 runs (5 atoms, 80 k-points): 10 s (bands at 102 k-points) and 10 s (bands at 44 k-points) on 4 vCPUs (Intel Xeon).", "r²SCAN+SOC single point with band energies (5 atoms, 80 k-points, with a search for the band edges over many further k-points): 14 s on 16 vCPUs (AMD EPYC).", "Together these used 6.5 vCPU-minutes."]}}